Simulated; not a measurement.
{"formula": "PtAuSbO6", "space_group": "C2/c", "property": "band gap", "method": {"name": "HSE06, without phonons or spin–orbit coupling, but for the values that name the coupling", "program": "dft", "known_error": "We have no test on such crystals, and in our tests on nine compounds of Pd, Pt or Ir without moments, none an oxide, fluoride or chloride, HSE06 missed the measured gap by 0.3 eV on average, either way."}, "notes": ["HSE06's band edges were sought on its k-mesh, at points where the ground state's bands lie at or near their edges, and where its own levels pointed to a narrower gap. So a place that symmetry doesn't fix is usually taken from those bands, and is only rough.", "The change that spin–orbit coupling makes to the gap is from HSE06 made self-consistent with it.", "Coordinates of k are in the reciprocal axes of the conventional cell."], "structure": {"cell": {"a": 5.556, "b": 8.624, "c": 9.602, "beta": 103.13}, "sites": [["Pt", "4e", 0, 0.3293, 0.25], ["Au", "4a", 0, 0, 0], ["Sb", "4e", 0, 0.6671, 0.25], ["O", "8f", 0.0946, 0.4975, 0.1378], ["O", "8f", 0.1507, 0.1763, 0.6361], ["O", "8f", 0.1521, 0.179, 0.1274]], "relaxed_in": "r²SCAN", "starting_structure": "a calculated one from the Alexandria database"}, "values": {"band_gap_eV": 1.34, "gap_type": "indirect", "valence_top_at": "near k = (0.05, 1, −0.5)", "conduction_bottom_at": "zone-boundary point k = (0, 1, 0)", "least_direct_gap_eV": 1.42, "least_direct_gap_at": "near k = (0.08, 1, −0.22)", "band_gap_with_spin_orbit_eV": 1.42, "gap_type_with_spin_orbit": "indirect, but nearly direct", "least_direct_gap_with_spin_orbit_eV": 1.43}, "ground_state": {"method": "r²SCAN", "program": "dft", "energy_above_hull_meV_per_atom": 58, "band_gap_eV": 0.29, "band_gap_with_spin_orbit_eV": 0.35, "magnetic_order": "none"}, "notes_on_the_results": {"notes": ["The coupling changes the ground state's gap by at most a third, and on average narrows its direct gaps by under a third of the least one, so the bands are taken not to be inverted by it.", "The remaining notes are on the crystal's structure and ground state.", "The crystal's relaxation began in space group P-31c with 18 atoms in the primitive cell, and didn't keep that symmetry."]}, "run_times": {"this_property": ["HSE06 single point with band energies, 3 runs (18 atoms): from 54 s (30 k-points, bands at 5 k-points) to 90 s (75 k-points, bands at 6 k-points) on 16 vCPUs (Intel Xeon), summing to 3.4 min.", "HSE06 single point with band energies, 3 runs (18 atoms): from 87 s (30 k-points, bands at 5 k-points) to 54 min (45 k-points, bands at 6 k-points) on 16 vCPUs (Intel Xeon), summing to 60 min.", "HSE06+SOC single point with band energies (18 atoms, 45 k-points, bands at 4 k-points): 4.6 min on 32 vCPUs (Intel Xeon).", "Together these used 19 vCPU-hours."]}}